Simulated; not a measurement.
{"formula": "TaVPd6", "space_group": "P4/mmm", "property": "electric field gradients and quadrupole couplings", "method": {"name": "r²SCAN", "program": "our DFT code", "known_error": "These runs use our DFT code's usual PAW data, as the ground state did."}, "notes": ["The gradients are for atoms at rest. Vzz is the tensor's principal value of largest size. A coupling is the size of eQVzz/h, for the isotope's tabulated quadrupole moment Q (Stone, IAEA, INDC(NDS)-0833, 2021). A site's number counts its element's sites in the structure's order.", "Spin–orbit coupling is left out, which can move the gradients at and beside Ta. In our tests it moved some heavy elements' by next to nothing, and Bi's in Bi₂Se₃ by over half.", "The gradients are those of the magnetic state, whose order, uneven filling of the orbitals or slight distortion can give a site a gradient or an asymmetry that the structure's symmetry forbids. Where it makes a site's atoms differ, the largest is given. An NQR line leaves out the hyperfine field of that order, which would split it.", "The remaining notes are on the crystal's structure and ground state.", "r²SCAN can give a metal moments that are too large, or that the real one lacks, and can choose the wrong order."], "caution": "Some of these results are doubtful; see the notes after them.", "structure": {"cell": {"a": 5.571, "c": 3.88}, "sites": [["Ta", "1a", 0, 0, 0], ["V", "1c", 0.5, 0.5, 0], ["Pd", "2f", 0, 0.5, 0], ["Pd", "4k", 0.2468, 0.2468, 0.5]], "relaxed_in": "r²SCAN", "starting_structure": "a calculated one from the Alexandria database"}, "values": {"sites": {"Ta": {"Vzz_1e21_V_per_m2": -5.75, "asymmetry": 0.2, "isotope": "181Ta", "quadrupole_coupling_size_MHz": 440, "highest_NQR_line_MHz": 94.0}, "V": {"Vzz_1e21_V_per_m2": 2.49, "asymmetry": 0.12, "Vzz_axis": "along c", "isotope": "51V", "quadrupole_coupling_size_MHz": 3.13, "highest_NQR_line_MHz": 0.669}, "Pd1": {"Vzz_1e21_V_per_m2": -7.45, "asymmetry": 0.65, "isotope": "105Pd", "quadrupole_coupling_size_MHz": 119, "highest_NQR_line_MHz": 33.3}, "Pd2": {"Vzz_1e21_V_per_m2": -7.63, "asymmetry": 0.01, "isotope": "105Pd", "quadrupole_coupling_size_MHz": 122, "highest_NQR_line_MHz": 36.5}}}, "ground_state": {"method": "r²SCAN", "program": "our DFT code", "energy_above_hull_meV_per_atom": 4, "magnetic_order": "antiferromagnetic"}, "notes_on_the_results": {"notes": ["The gradient at Pd1 and Pd2 is what is left of large parts that cancel. In our repeats of gradients over 0.3 × 10²¹ V/m² that passed our other checks, our DFT code's and VASP's sizes differed by over a quarter at 3 of 36 sites of Pd.", "At Ta, Pd1 and Pd2, a coarser mesh of k-points may change the gradient by up to a quarter, or by 0.04 × 10²¹ V/m² where it is small."]}, "run_times": {"this_property": ["Our DFT code, r²SCAN single point with electric field gradients (16 atoms, 768 k-points, spin-polarised): 4.3 min on 16 vCPUs (Intel Xeon).", "Our DFT code, r²SCAN single point with electric field gradients on a coarser k-mesh as a check (16 atoms, 420 k-points, spin-polarised): 1.9 min on 16 vCPUs (Intel Xeon).", "Together these used 98 vCPU-minutes."]}}